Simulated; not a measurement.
{"material": "amorphous Ga₀.₆Hf₀.₄O₁.₇ on AlGaAs₂", "family": "amorphous insulators on silicon, germanium and other cubic channels", "design": {"channel": "AlGaAs2", "host": "Ga", "guest": "Hf", "share": 0.4, "nitrogen": 0}, "what": "one periodic stack of amorphous Ga₀.₆Hf₀.₄O₁.₇ and AlGaAs₂(001), with two interfaces", "formula": "Al24Ga56Hf21As40O102", "method": "A stack is periodic, with two abrupt interfaces on AlGaAs₂(001), and has no native oxide, interlayer, hydrogen or fixed charge. Both of the channel's faces end in Al and Ga. The insulator has just enough extra anions to take the electrons of the faces' cut bonds. The channel is an unstrained, ordered cell of eight atoms, and not a random alloy. The insulator was melted and quenched between the faces by the learned potential PET-MAD, with every mass set to 25 u, under restraints that keep the channel whole, its back bonds free of anions, the anions apart and the film unpolarised. Then r²SCAN relaxed it for up to about eight steps at one k-point, with the channel's inner planes held, and lined up the two sides by the potentials at their atoms. The insulator's edges are medians over 6 cells of the glass alone, which PET-MAD quenched and r²SCAN relaxed. They are from PBE0 with 1/ε∞ of exact exchange, in one snapshot of PET-MAD's zero-point and 300 K vibrations. The channel's edges are HSE06's at r²SCAN's lattice, with the valence edge raised as spin–orbit coupling raises r²SCAN's. The code is our DFT code, but for the channel's lattice and spin–orbit shift and the glass's ε∞, which are VASP's.", "check_against_measurements": {"summary": "This method failed its check, against internal photoemission from one group on 12 channels and photoemission from seven groups on silicon. Between channels, a change in the insulator's conduction edge over the channel's valence edge was 0.68 eV off (root mean square), where 0.5 was allowed and predicting no change gives 0.70. A change of insulator was 0.69 eV off for electrons, against 0.64, and 0.87 for holes, against 0.92. Without silica, both were about twice as far off as predicting no change. Against internal photoemission, the conduction edges of insulators other than silica lay 0.5 eV too low on silicon, on average, and 0.5 eV too high on germanium. Barriers for holes were 0.7 eV too high on average, and Al₂O₃'s and HfO₂'s on silicon 0.9 to 2.3 eV too high. Nine of the alloy channels weren't compared, SiGe among them. The channel's gap, which the barrier for electrons subtracts, is unchecked, as are the density, the permittivity and the bonds.", "properties": {}}, "caveats": ["The potential feels no long-range field, and it sets where the ions near the interface end up, and so the interface's dipole. Melting eight pairs again in r²SCAN moved their mean barriers by up to 0.7 eV, and the standard errors leave that out.", "A stack has a gap if r²SCAN gives it over 0.3 eV at its one k-point. The others are averaged in, and the mean is unsound if they are the majority.", "By our own rule, a cell is partly crystallised if its cations' strongest Bragg peak is over half a perfect crystal's. Glassy ones have 0.15 to 0.4 of it, and some lie between.", "The hybrid's gaps of these glasses can miss those of real films by about 2 eV either way. Silica's is 9.9 eV against a measured 8.9 (Afanas'ev and Stesmans, 2000)."], "this_stack": {"electron_barrier_ev": -0.023, "hole_barrier_ev": 3.616, "r2scan_gap_at_one_k_point_ev": 1.317}, "mean_of_all_stacks": {"electron_barrier_ev": 0.3, "hole_barrier_ev": 3.294, "percent_with_a_gap": 100.0}, "partly_crystallised": false, "strongest_bragg_peak_of_the_cations": 0.278, "mean_atom_of_the_channel_faces": {"bonds_to_insulator_anions": 2.125, "bonds_to_insulator_cations": 0.25, "bonds_along_the_face": 0.0, "share_with_under_four_bonds": 0.0}, "largest_force_left_ev_angstrom": 0.18, "quench_ps": 13.8, "structure_from_learned_potential": {"lattice_angstrom": [[11.347, 0.0, 0.0], [0.0, 11.347, 0.0], [0.0, 0.0, 31.799]], "sites_fractional": [["Al", 0.0144, 0.0229, 0.4527], ["Ga", 0.2405, 0.2068, 0.4444], ["Al", 0.0244, 0.5026, 0.4466], ["Ga", 0.2174, 0.7265, 0.4504], ["Al", 0.5589, 0.0069, 0.4669], ["Ga", 0.727, 0.2391, 0.4423], ["Al", 0.5024, 0.5203, 0.4471], ["Ga", 0.7271, 0.718, 0.4426], ["As", 0.136, 0.3683, 0.4028], ["As", 0.3879, 0.1058, 0.4029], ["As", 0.1156, 0.8741, 0.4058], ["As", 0.367, 0.6313, 0.4031], ["As", 0.6136, 0.3813, 0.4019], ["As", 0.8749, 0.1261, 0.4035], ["As", 0.6221, 0.8764, 0.4069], ["As", 0.8787, 0.6133, 0.4028], ["Al", 0.0003, 0.2509, 0.3582], ["Ga", 0.2517, 0.9982, 0.3597], ["Al", 0.998, 0.7492, 0.3585], ["Ga", 0.2507, 0.4976, 0.3572], ["Al", 0.4914, 0.2443, 0.3584], ["Ga", 0.7504, 0.9992, 0.3589], ["Al", 0.4969, 0.7552, 0.3588], ["Ga", 0.7474, 0.4967, 0.357], ["As", 0.1246, 0.125, 0.3122], ["As", 0.3754, 0.375, 0.3122], ["As", 0.1246, 0.625, 0.3122], ["As", 0.3754, 0.875, 0.3122], ["As", 0.6246, 0.125, 0.3122], ["As", 0.8754, 0.375, 0.3122], ["As", 0.6246, 0.625, 0.3122], ["As", 0.8754, 0.875, 0.3122], ["Al", 0.0, 0.0, 0.2676], ["Ga", 0.25, 0.25, 0.2676], ["Al", 0.0, 0.5, 0.2676], ["Ga", 0.25, 0.75, 0.2676], ["Al", 0.5, 0.0, 0.2676], ["Ga", 0.75, 0.25, 0.2676], ["Al", 0.5, 0.5, 0.2676], ["Ga", 0.75, 0.75, 0.2676], ["As", 0.1246, 0.375, 0.223], ["As", 0.3754, 0.125, 0.223], ["As", 0.1246, 0.875, 0.223], ["As", 0.3754, 0.625, 0.223], ["As", 0.6246, 0.375, 0.223], ["As", 0.8754, 0.125, 0.223], ["As", 0.6246, 0.875, 0.223], ["As", 0.8754, 0.625, 0.223], ["Al", 0.0, 0.25, 0.1784], ["Ga", 0.25, 0.0, 0.1784], ["Al", 0.0, 0.75, 0.1784], ["Ga", 0.25, 0.5, 0.1784], ["Al", 0.5, 0.25, 0.1784], ["Ga", 0.75, 0.0, 0.1784], ["Al", 0.5, 0.75, 0.1784], ["Ga", 0.75, 0.5, 0.1784], ["As", 0.1246, 0.125, 0.1338], ["As", 0.3754, 0.375, 0.1338], ["As", 0.1246, 0.625, 0.1338], ["As", 0.3754, 0.875, 0.1338], ["As", 0.6246, 0.125, 0.1338], ["As", 0.8754, 0.375, 0.1338], ["As", 0.6246, 0.625, 0.1338], ["As", 0.8754, 0.875, 0.1338], ["Al", 0.0029, 0.997, 0.0878], ["Ga", 0.2661, 0.2399, 0.0874], ["Al", 0.999, 0.4968, 0.0894], ["Ga", 0.2472, 0.7556, 0.0895], ["Al", 0.503, 0.9994, 0.0879], ["Ga", 0.7541, 0.2546, 0.0857], ["Al", 0.514, 0.4835, 0.0907], ["Ga", 0.7555, 0.7484, 0.0887], ["As", 0.129, 0.3648, 0.0478], ["As", 0.3983, 0.122, 0.037], ["As", 0.1235, 0.8743, 0.039], ["As", 0.3817, 0.6183, 0.0553], ["As", 0.6202, 0.3626, 0.0399], ["As", 0.8929, 0.1252, 0.0407], ["As", 0.6284, 0.8735, 0.0433], ["As", 0.8771, 0.6209, 0.0439], ["Al", 0.0554, 0.2235, 0.9958], ["Ga", 0.257, 0.002, 0.9955], ["Al", 0.0188, 0.7169, 0.9968], ["Ga", 0.2438, 0.5089, 0.0121], ["Al", 0.5323, 0.2027, 0.9719], ["Ga", 0.7535, 0.0047, 0.0002], ["Al", 0.5119, 0.7188, 0.0081], ["Ga", 0.7235, 0.5181, 0.0005], ["O", 0.5949, 0.4209, 0.6229], ["Hf", 0.7192, 0.4349, 0.672], ["O", 0.3998, 0.4822, 0.4885], ["O", 0.9542, 0.2271, 0.5626], ["Ga", 0.4481, 0.9686, 0.9136], ["Ga", 0.2798, 0.0835, 0.6115], ["Hf", 0.2821, 0.657, 0.9381], ["O", 0.7563, 0.4897, 0.5447], ["Ga", 0.14, 0.1092, 0.6842], ["O", 0.0462, 0.9514, 0.5831], ["O", 0.6565, 0.1354, 0.5833], ["O", 0.3005, 0.9466, 0.94], ["O", 0.4433, 0.1679, 0.8027], ["O", 0.7365, 0.3308, 0.806], ["O", 0.0478, 0.9559, 0.854], ["O", 0.8509, 0.6289, 0.8015], ["O", 0.3939, 0.9677, 0.8561], ["O", 0.4845, 0.8312, 0.6946], ["O", 0.8192, 0.9465, 0.95], ["Hf", 0.0083, 0.7474, 0.7986], ["O", 0.9395, 0.7315, 0.9487], ["O", 0.2428, 0.8018, 0.6095], ["Ga", 0.8098, 0.9084, 0.5154], ["Ga", 0.2802, 0.1729, 0.9259], ["O", 0.6852, 0.9081, 0.6495], ["Hf", 0.8822, 0.3733, 0.919], ["Ga", 0.3559, 0.0934, 0.5255], ["O", 0.7758, 0.258, 0.4997], ["O", 0.1235, 0.5868, 0.6383], ["Ga", 0.6446, 0.4211, 0.7699], ["O", 0.5397, 0.0482, 0.7121], ["O", 0.4044, 0.1372, 0.5811], ["Hf", 0.3615, 0.3001, 0.8293], ["O", 0.7886, 0.7828, 0.701], ["O", 0.1491, 0.6367, 0.9837], ["O", 0.6173, 0.6395, 0.9772], ["O", 0.1915, 0.8033, 0.8211], ["O", 0.1356, 0.1506, 0.6267], ["O", 0.9677, 0.4223, 0.4871], ["Hf", 0.9504, 0.869, 0.7166], ["O", 0.7801, 0.0145, 0.7287], ["Ga", 0.2561, 0.8162, 0.7622], ["O", 0.9328, 0.0905, 0.9047], ["Hf", 0.219, 0.9108, 0.8758], ["O", 0.431, 0.5733, 0.9], ["O", 0.5482, 0.3458, 0.7272], ["O", 0.241, 0.0172, 0.5571], ["O", 0.6503, 0.7071, 0.59], ["O", 0.6774, 0.998, 0.5074], ["O", 0.9044, 0.1389, 0.8104], ["O", 0.0105, 0.3078, 0.8745], ["Ga", 0.8874, 0.2876, 0.7844], ["O", 0.2747, 0.4643, 0.8363], ["O", 0.4529, 0.572, 0.7209], ["Ga", 0.7315, 0.7439, 0.6412], ["O", 0.4023, 0.6172, 0.6331], ["O", 0.6848, 0.6464, 0.8815], ["O", 0.0221, 0.8281, 0.6591], ["Ga", 0.966, 0.5539, 0.6209], ["O", 0.3235, 0.7562, 0.8849], ["O", 0.612, 0.9533, 0.7853], ["O", 0.5713, 0.8703, 0.9154], ["O", 0.6655, 0.1063, 0.851], ["O", 0.3067, 0.4201, 0.673], ["O", 0.2784, 0.0197, 0.6685], ["Hf", 0.6717, 0.6302, 0.5325], ["Ga", 0.002, 0.1069, 0.5941], ["O", 0.0435, 0.7398, 0.5547], ["O", 0.5506, 0.5134, 0.8004], ["Ga", 0.6492, 0.2697, 0.8529], ["O", 0.7927, 0.4821, 0.9515], ["O", 0.3533, 0.949, 0.7601], ["O", 0.4355, 0.9857, 0.4975], ["Ga", 0.5551, 0.2026, 0.6975], ["Ga", 0.1613, 0.2987, 0.7649], ["O", 0.1143, 0.8172, 0.9154], ["O", 0.8796, 0.8762, 0.783], ["O", 0.5461, 0.2853, 0.5373], ["Hf", 0.5602, 0.694, 0.9186], ["O", 0.6114, 0.612, 0.4699], ["Hf", 0.7759, 0.0006, 0.8084], ["Ga", 0.8197, 0.6263, 0.8563], ["Ga", 0.3937, 0.4168, 0.7203], ["O", 0.9407, 0.7446, 0.8643], ["O", 0.3152, 0.3605, 0.7661], ["O", 0.4407, 0.1253, 0.9334], ["O", 0.7433, 0.4997, 0.7323], ["O", 0.7559, 0.263, 0.8984], ["O", 0.2606, 0.7471, 0.7023], ["O", 0.871, 0.4499, 0.6478], ["Ga", 0.7368, 0.0117, 0.6079], ["O", 0.5225, 0.3439, 0.9537], ["O", 0.9958, 0.4922, 0.568], ["Hf", 0.098, 0.4389, 0.8443], ["Ga", 0.0846, 0.5902, 0.5343], ["O", 0.981, 0.3084, 0.9611], ["O", 0.8681, 0.2737, 0.7287], ["O", 0.1273, 0.114, 0.466], ["Ga", 0.1596, 0.7448, 0.6556], ["Hf", 0.0449, 0.1384, 0.8564], ["O", 0.9459, 0.9478, 0.4922], ["O", 0.6534, 0.607, 0.6615], ["Ga", 0.4218, 0.4135, 0.9187], ["O", 0.9581, 0.6931, 0.7389], ["O", 0.8151, 0.9014, 0.5745], ["Hf", 0.8843, 0.3647, 0.5351], ["O", 0.3048, 0.3097, 0.8961], ["Ga", 0.5128, 0.6413, 0.7704], ["O", 0.1791, 0.1472, 0.973], ["Ga", 0.5546, 0.5814, 0.6119], ["Hf", 0.526, 0.2614, 0.6027], ["Hf", 0.8457, 0.1398, 0.6925], ["O", 0.1065, 0.6009, 0.8143], ["O", 0.449, 0.2145, 0.656], ["O", 0.1792, 0.2426, 0.8207], ["O", 0.8004, 0.9357, 0.8663], ["O", 0.8711, 0.0877, 0.6312], ["Hf", 0.7537, 0.0788, 0.9081], ["O", 0.937, 0.5205, 0.8806], ["Hf", 0.2766, 0.6437, 0.8385], ["Ga", 0.3582, 0.6112, 0.5252], ["O", 0.28, 0.7502, 0.5078], ["Ga", 0.6557, 0.1639, 0.5222], ["O", 0.6399, 0.7305, 0.755], ["O", 0.1485, 0.2368, 0.7152], ["O", 0.1094, 0.6089, 0.4755], ["O", 0.1967, 0.0924, 0.8857], ["Ga", 0.3968, 0.9722, 0.7039], ["O", 0.6981, 0.2408, 0.6711], ["O", 0.3754, 0.3779, 0.5833], ["O", 0.234, 0.5542, 0.5565], ["Ga", 0.4622, 0.0101, 0.8044], ["O", 0.4998, 0.5912, 0.5521], ["O", 0.7667, 0.7547, 0.5], ["O", 0.6616, 0.1123, 0.9642], ["O", 0.5947, 0.1583, 0.4636], ["Ga", 0.0238, 0.6558, 0.9065], ["O", 0.4179, 0.7403, 0.965], ["O", 0.0241, 0.3792, 0.7882], ["Ga", 0.4032, 0.3524, 0.5246], ["Ga", 0.4069, 0.69, 0.6857], ["O", 0.8764, 0.6918, 0.618], ["O", 0.3696, 0.7042, 0.7877], ["Hf", 0.186, 0.8511, 0.5559], ["O", 0.1615, 0.578, 0.8936], ["O", 0.3145, 0.4923, 0.96], ["Ga", 0.9516, 0.8257, 0.5979], ["Hf", 0.9424, 0.8926, 0.9054], ["O", 0.099, 0.8549, 0.7524], ["O", 0.5106, 0.3419, 0.8612], ["Hf", 0.6458, 0.8891, 0.7206], ["Ga", 0.794, 0.654, 0.7464], ["O", 0.3139, 0.2362, 0.5003], ["Hf", 0.2797, 0.4923, 0.6195], ["O", 0.0004, 0.043, 0.7016]]}, "structure_after_r2scan": {"lattice_angstrom": [[11.347, 0.0, 0.0], [0.0, 11.347, 0.0], [0.0, 0.0, 31.799]], "sites_fractional": [["Al", 0.0158, 0.0244, 0.4519], ["Ga", 0.2385, 0.2117, 0.4433], ["Al", 0.0261, 0.5124, 0.4452], ["Ga", 0.2199, 0.7349, 0.4491], ["Al", 0.5571, 0.0146, 0.4642], ["Ga", 0.7287, 0.2449, 0.4404], ["Al", 0.5007, 0.5226, 0.4454], ["Ga", 0.7271, 0.7209, 0.4415], ["As", 0.1338, 0.3711, 0.4032], ["As", 0.387, 0.1084, 0.403], ["As", 0.1174, 0.8784, 0.4049], ["As", 0.3659, 0.6351, 0.4023], ["As", 0.6137, 0.3841, 0.4009], ["As", 0.8758, 0.1283, 0.4034], ["As", 0.6235, 0.8785, 0.4062], ["As", 0.8773, 0.6163, 0.4023], ["Al", 0.0008, 0.2519, 0.3578], ["Ga", 0.2528, 0.0002, 0.3586], ["Al", 0.9993, 0.7508, 0.3581], ["Ga", 0.2505, 0.4982, 0.3569], ["Al", 0.4921, 0.2449, 0.3579], ["Ga", 0.752, 0.0006, 0.3583], ["Al", 0.4987, 0.7563, 0.3583], ["Ga", 0.7483, 0.4981, 0.3562], ["As", 0.1246, 0.125, 0.3122], ["As", 0.3754, 0.375, 0.3122], ["As", 0.1246, 0.625, 0.3122], ["As", 0.3754, 0.875, 0.3122], ["As", 0.6246, 0.125, 0.3122], ["As", 0.8754, 0.375, 0.3122], ["As", 0.6246, 0.625, 0.3122], ["As", 0.8754, 0.875, 0.3122], ["Al", 0.0, 0.0, 0.2676], ["Ga", 0.25, 0.25, 0.2676], ["Al", 0.0, 0.5, 0.2676], ["Ga", 0.25, 0.75, 0.2676], ["Al", 0.5, 0.0, 0.2676], ["Ga", 0.75, 0.25, 0.2676], ["Al", 0.5, 0.5, 0.2676], ["Ga", 0.75, 0.75, 0.2676], ["As", 0.1246, 0.375, 0.223], ["As", 0.3754, 0.125, 0.223], ["As", 0.1246, 0.875, 0.223], ["As", 0.3754, 0.625, 0.223], ["As", 0.6246, 0.375, 0.223], ["As", 0.8754, 0.125, 0.223], ["As", 0.6246, 0.875, 0.223], ["As", 0.8754, 0.625, 0.223], ["Al", 0.0, 0.25, 0.1784], ["Ga", 0.25, 0.0, 0.1784], ["Al", 0.0, 0.75, 0.1784], ["Ga", 0.25, 0.5, 0.1784], ["Al", 0.5, 0.25, 0.1784], ["Ga", 0.75, 0.0, 0.1784], ["Al", 0.5, 0.75, 0.1784], ["Ga", 0.75, 0.5, 0.1784], ["As", 0.1246, 0.125, 0.1338], ["As", 0.3754, 0.375, 0.1338], ["As", 0.1246, 0.625, 0.1338], ["As", 0.3754, 0.875, 0.1338], ["As", 0.6246, 0.125, 0.1338], ["As", 0.8754, 0.375, 0.1338], ["As", 0.6246, 0.625, 0.1338], ["As", 0.8754, 0.875, 0.1338], ["Al", 0.0004, 0.9988, 0.0873], ["Ga", 0.2631, 0.2414, 0.0877], ["Al", 0.9965, 0.4984, 0.0894], ["Ga", 0.246, 0.7558, 0.0895], ["Al", 0.5008, 0.0011, 0.0875], ["Ga", 0.751, 0.256, 0.0859], ["Al", 0.5109, 0.4853, 0.09], ["Ga", 0.7532, 0.7498, 0.089], ["As", 0.1231, 0.3628, 0.0477], ["As", 0.393, 0.1239, 0.0361], ["As", 0.121, 0.8741, 0.0384], ["As", 0.3746, 0.6159, 0.0538], ["As", 0.6152, 0.3615, 0.039], ["As", 0.8874, 0.127, 0.04], ["As", 0.6235, 0.8726, 0.0429], ["As", 0.8729, 0.6214, 0.0436], ["Al", 0.0477, 0.2253, 0.9949], ["Ga", 0.251, 0.0026, 0.9948], ["Al", 0.0143, 0.7185, 0.9969], ["Ga", 0.2363, 0.5049, 0.0111], ["Al", 0.5229, 0.204, 0.972], ["Ga", 0.7455, 0.007, 0.0002], ["Al", 0.5035, 0.7201, 0.0077], ["Ga", 0.7178, 0.5199, 0.0007], ["O", 0.5884, 0.4274, 0.6206], ["Hf", 0.7076, 0.4423, 0.6712], ["O", 0.3964, 0.4853, 0.4865], ["O", 0.9498, 0.2332, 0.5617], ["Ga", 0.4389, 0.9693, 0.912], ["Ga", 0.273, 0.0882, 0.6087], ["Hf", 0.2765, 0.6507, 0.9372], ["O", 0.7536, 0.4944, 0.5435], ["Ga", 0.1334, 0.1174, 0.6814], ["O", 0.0402, 0.954, 0.5808], ["O", 0.6517, 0.1409, 0.5809], ["O", 0.2902, 0.952, 0.9376], ["O", 0.4293, 0.1718, 0.8013], ["O", 0.7239, 0.3378, 0.8045], ["O", 0.0349, 0.9597, 0.8501], ["O", 0.8382, 0.6408, 0.8005], ["O", 0.3836, 0.9683, 0.8542], ["O", 0.4748, 0.8377, 0.6914], ["O", 0.8103, 0.9527, 0.9488], ["Hf", 0.9952, 0.7626, 0.7982], ["O", 0.9316, 0.7357, 0.9494], ["O", 0.2333, 0.8047, 0.6084], ["Ga", 0.8075, 0.9125, 0.5127], ["Ga", 0.2715, 0.1694, 0.9249], ["O", 0.6758, 0.9114, 0.6464], ["Hf", 0.8744, 0.3774, 0.9182], ["Ga", 0.3511, 0.0957, 0.5234], ["O", 0.7767, 0.2676, 0.4979], ["O", 0.1162, 0.5938, 0.6382], ["Ga", 0.6325, 0.4297, 0.7686], ["O", 0.5299, 0.055, 0.7087], ["O", 0.3979, 0.1443, 0.579], ["Hf", 0.3477, 0.3035, 0.8277], ["O", 0.7779, 0.7875, 0.6992], ["O", 0.1424, 0.6354, 0.9823], ["O", 0.6103, 0.6413, 0.9772], ["O", 0.1798, 0.8095, 0.8189], ["O", 0.1285, 0.155, 0.6238], ["O", 0.9795, 0.445, 0.4911], ["Hf", 0.9377, 0.8806, 0.7147], ["O", 0.7732, 0.0179, 0.722], ["Ga", 0.2433, 0.824, 0.7598], ["O", 0.9218, 0.0952, 0.9024], ["Hf", 0.2066, 0.9145, 0.8743], ["O", 0.4233, 0.5732, 0.9002], ["O", 0.5395, 0.354, 0.7248], ["O", 0.2386, 0.0164, 0.5555], ["O", 0.6454, 0.71, 0.5878], ["O", 0.6785, 0.0056, 0.5044], ["O", 0.8898, 0.145, 0.8083], ["O", 0.9989, 0.3126, 0.8715], ["Ga", 0.8743, 0.2935, 0.7823], ["O", 0.2546, 0.4677, 0.8349], ["O", 0.4401, 0.5801, 0.7188], ["Ga", 0.7236, 0.7479, 0.6392], ["O", 0.3938, 0.6224, 0.6304], ["O", 0.6751, 0.6445, 0.8812], ["O", 0.0121, 0.8368, 0.6581], ["Ga", 0.959, 0.5601, 0.6216], ["O", 0.3069, 0.7553, 0.8836], ["O", 0.6015, 0.9645, 0.7827], ["O", 0.5606, 0.8693, 0.9137], ["O", 0.6532, 0.1146, 0.8505], ["O", 0.2978, 0.428, 0.6708], ["O", 0.271, 0.0268, 0.666], ["Hf", 0.6673, 0.6334, 0.5303], ["Ga", 0.9954, 0.1086, 0.5914], ["O", 0.0368, 0.7397, 0.5525], ["O", 0.5362, 0.5216, 0.7982], ["Ga", 0.6381, 0.2777, 0.8524], ["O", 0.7864, 0.4846, 0.9514], ["O", 0.3438, 0.9544, 0.7578], ["O", 0.4369, 0.9914, 0.4963], ["Ga", 0.5458, 0.2101, 0.6948], ["Ga", 0.1509, 0.3034, 0.763], ["O", 0.0993, 0.8283, 0.9137], ["O", 0.8649, 0.8876, 0.7813], ["O", 0.5432, 0.292, 0.5356], ["Hf", 0.5528, 0.6935, 0.9189], ["O", 0.6099, 0.6143, 0.4679], ["Hf", 0.7621, 0.0076, 0.8088], ["Ga", 0.8096, 0.6319, 0.8554], ["Ga", 0.3825, 0.4244, 0.7185], ["O", 0.9278, 0.7509, 0.864], ["O", 0.3048, 0.3683, 0.7646], ["O", 0.4334, 0.1259, 0.9321], ["O", 0.7313, 0.5093, 0.7313], ["O", 0.7459, 0.2697, 0.8976], ["O", 0.2509, 0.7558, 0.7007], ["O", 0.8606, 0.4595, 0.6486], ["Ga", 0.7291, 0.0147, 0.605], ["O", 0.5172, 0.3435, 0.9516], ["O", 0.9924, 0.4945, 0.5703], ["Hf", 0.0785, 0.4508, 0.8427], ["Ga", 0.0741, 0.5868, 0.5312], ["O", 0.9749, 0.3096, 0.9592], ["O", 0.8536, 0.2812, 0.7267], ["O", 0.1293, 0.1147, 0.4656], ["Ga", 0.1484, 0.7522, 0.6545], ["Hf", 0.0343, 0.143, 0.8536], ["O", 0.9474, 0.9485, 0.4914], ["O", 0.6426, 0.6131, 0.6599], ["Ga", 0.4141, 0.4108, 0.9171], ["O", 0.9473, 0.7057, 0.7385], ["O", 0.8091, 0.906, 0.5719], ["Hf", 0.8834, 0.3727, 0.5346], ["O", 0.2973, 0.3054, 0.894], ["Ga", 0.5001, 0.6497, 0.7679], ["O", 0.1714, 0.1477, 0.9723], ["Ga", 0.5467, 0.587, 0.6091], ["Hf", 0.5215, 0.2666, 0.6006], ["Hf", 0.8383, 0.1483, 0.689], ["O", 0.0901, 0.6106, 0.8122], ["O", 0.4397, 0.2233, 0.6536], ["O", 0.1694, 0.2351, 0.8166], ["O", 0.7859, 0.9419, 0.8656], ["O", 0.8633, 0.0919, 0.6283], ["Hf", 0.7426, 0.0856, 0.9078], ["O", 0.9264, 0.5259, 0.8794], ["Hf", 0.2609, 0.6488, 0.8359], ["Ga", 0.3516, 0.6137, 0.5229], ["O", 0.2802, 0.7569, 0.507], ["Ga", 0.6539, 0.1718, 0.5195], ["O", 0.6277, 0.7398, 0.7533], ["O", 0.1429, 0.2451, 0.7124], ["O", 0.1116, 0.6199, 0.4727], ["O", 0.1826, 0.0946, 0.8845], ["Ga", 0.3875, 0.978, 0.7015], ["O", 0.6885, 0.2479, 0.668], ["O", 0.3705, 0.3851, 0.5814], ["O", 0.2258, 0.5573, 0.5538], ["Ga", 0.45, 0.0145, 0.8027], ["O", 0.494, 0.5968, 0.5498], ["O", 0.7653, 0.7574, 0.4991], ["O", 0.653, 0.1149, 0.9642], ["O", 0.5954, 0.1658, 0.4615], ["Ga", 0.0136, 0.6649, 0.9066], ["O", 0.409, 0.7401, 0.9641], ["O", 0.0129, 0.3828, 0.7864], ["Ga", 0.3987, 0.3566, 0.5231], ["Ga", 0.3961, 0.6969, 0.6826], ["O", 0.8701, 0.6976, 0.6172], ["O", 0.3562, 0.7102, 0.7855], ["Hf", 0.1797, 0.8511, 0.5541], ["O", 0.1479, 0.5851, 0.8919], ["O", 0.3027, 0.4845, 0.9581], ["Ga", 0.9442, 0.8282, 0.5944], ["Hf", 0.9304, 0.9006, 0.9045], ["O", 0.0867, 0.8673, 0.7511], ["O", 0.4984, 0.3492, 0.8588], ["Hf", 0.6352, 0.896, 0.7175], ["Ga", 0.7839, 0.6632, 0.7452], ["O", 0.3105, 0.2397, 0.499], ["Hf", 0.2705, 0.4982, 0.617], ["O", 0.9933, 0.0542, 0.6995]]}, "definitions": "The barrier for holes is the channel's valence edge less the insulator's, and that for electrons is the insulator's conduction edge less the channel's. By our own rule, the glass's valence edge passes over one filled level for every 20 anions, which in oxides usually puts it 0.2 to 0.7 eV under the highest, and with nitrogen can put it further. Its conduction edge passes over up to as many empty levels that are spread over fewer than ten atoms.", "run_times": ["r²SCAN and HSE06 on the channel's crystal in our DFT code (8 atoms): 41 s on 16 vCPUs (AMD EPYC).", "melt, quench and vibrations of the glass with PET-MAD, 6 runs (108 atoms): 5,828 to 6,264 s each on 4 vCPUs (AMD EPYC).", "r²SCAN relaxation of the glass in our DFT code, 6 runs (108 atoms): 236 to 1,474 s each on 16 vCPUs (AMD EPYC, Intel Xeon).", "levels of the glass in our DFT code, once with HSE06 and twice with dielectric-dependent PBE0, 6 runs (108 atoms): 441 to 980 s each on 16 vCPUs (AMD EPYC, Intel Xeon).", "melt and quench of the insulator on the channel with PET-MAD, 10 runs (243 atoms): 698 to 1,610 s each on 16 vCPUs (AMD EPYC, Intel Xeon).", "r²SCAN relaxation of the stack in our DFT code, 10 runs (243 atoms): 259 to 1,030 s each on 16 vCPUs (AMD EPYC, Intel Xeon)."]}